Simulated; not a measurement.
{"formula": "Ba3ZnON2", "space_group": "P4/mmm", "property": "self-trapping of a carrier as a small polaron", "of": {"carrier": "electron"}, "method": {"name": "r²SCAN supercell at one k-point, searched from several distortions in PBEsol, with the carrier's self-interaction avoided by taking its energy from an orbital of the distorted, neutral cell and its forces from a run with a twentieth of it", "program": "VASP 6.6.1, with our DFT code for the permittivities", "known_error": "In 34 cases in oxides and halides, of which only three were free holes, it agreed with measurement on whether a carrier traps itself."}, "notes": ["A starting distortion around a single atom was calculated for Ba, and for no other element.", "Only a few of the crystal's bonds and sites were distorted, so a trap elsewhere isn't ruled out."], "values": {"trapping_energy_eV": 0.0}, "structure": {"cell": {"a": 4.107, "c": 9.167}, "sites": [["Ba", "1a", 0, 0, 0], ["Ba", "2h", 0.5, 0.5, 0.2818], ["Zn", "1b", 0, 0, 0.5], ["O", "1c", 0.5, 0.5, 0], ["N", "2g", 0, 0, 0.3011]], "relaxed_in": "r²SCAN", "starting_structure": "a calculated one from the Materials Project"}, "ground_state": {"method": "r²SCAN", "program": "our DFT code", "energy_above_hull_meV_per_atom": 9, "magnetic_order": "none"}, "notes_on_the_results": {"notes": ["The supercell has 56 atoms, and its images lie 11.6 Å apart. In that cell, at one mean-value k-point, away from Γ, VASP relaxed three starting distortions with PBEsol, in which none bound the electron, and then the likeliest of them with r²SCAN. In r²SCAN, at that k-point, the undistorted cell's lowest empty orbital is 67% on Ba, 22% on N and 9% on Zn, counting only what lies within spheres about the atoms, which would miss much of it if it is s-like.", "No self-trapped electron was found. From the likeliest starting structure it spread too far to count as localised in both functionals, even when the forces that it exerts on the atoms were artificially increased. So the trapping energy is given as 0. A large polaron, wider than the cell, isn't ruled out.", "The remaining notes are on the crystal's structure and ground state.", "At its size, the gap in r²SCAN is typically 20 to 40% too narrow, by our tests, and can be under half the real one."]}, "run_times": {"this_property": ["Our DFT code, r²SCAN single point (7 atoms, 64 k-points): 7 s on 4 vCPUs (Intel Xeon).", "Our DFT code, r²SCAN DFPT Γ-point phonons, permittivity and Born charges with their ground state (7 atoms, 256 k-points, further k-points of its own for the field's response): 50 s on 16 vCPUs (AMD EPYC).", "Our DFT code, r²SCAN DFPT Γ-point phonons with their ground state (7 atoms, 968 k-points): 51 s on 16 vCPUs (AMD EPYC)."]}}